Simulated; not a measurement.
{"formula": "Ti3FeN", "space_group": "Cmcm", "property": "Bader charges", "method": {"name": "r²SCAN, with Bader's analysis of the density", "program": "our DFT code", "known_error": "In our tests on over 100 crystals, our DFT code's and VASP's mean charges of an element differed by 0.01 e in the median, and by about 0.3 e at most, in perchlorates, where our DFT code's match a calculation with all the electrons."}, "notes": ["Sites are numbered by element in the order of the structure's list, and are given only where an element's atoms differ by 0.05 e or more.", "A Bader charge is not an oxidation state: in a salt it's usually smaller, and in an alloy it also counts how the atoms share the space.", "Our own script averages the atoms' charges, and gives any maximum of the density on a bond between two like atoms of a non-metal or metalloid to those atoms.", "Electrons between the atoms, as in an electride, count as an atom's unless the density has a maximum there.", "The remaining notes are on the crystal's structure and ground state.", "r²SCAN can give a metal moments that are too large, or that the real one lacks, and can choose the wrong order."], "structure": {"cell": {"a": 3, "b": 10.427, "c": 8.077}, "sites": [["Ti", "4c", 0, 0.0599, 0.25], ["Ti", "8f", 0, 0.3677, 0.0594], ["Fe", "4c", 0, 0.7438, 0.25], ["N", "4a", 0, 0, 0]], "relaxed_in": "r²SCAN", "starting_structure": "a calculated one from the Open Quantum Materials Database"}, "values": {"mean_charges_e": {"Ti": 1.28, "Fe": -1.98, "N": -1.85}, "charges_of_unlike_sites_e": {"Ti1": 1.15, "Ti2": 1.34}, "mean_basin_volumes_Å3": {"Ti": 10.5, "Fe": 20.4, "N": 11.3}}, "ground_state": {"method": "r²SCAN", "program": "our DFT code", "energy_above_hull_meV_per_atom": 84, "magnetic_order": "antiferromagnetic"}, "run_times": {"this_property": ["Our DFT code, r²SCAN single point with Bader charges, 2 runs (20 atoms, 384 k-points, spin-polarised): 2.5 to 3.6 min each on 16 vCPUs."]}}